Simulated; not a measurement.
{"material": "amorphous SiO₂/largely crystalline HfO₂ with an oxide layer of 75% Pm and 25% Sn", "family": "dipole layers between amorphous silica and largely crystalline hafnia", "design": {"dopant": "Sn", "codopant": "Pm", "share": 75}, "added_cations_1e14_per_cm2": {"Pm": 5.44, "Sn": 1.81}, "method": "Learned potentials made this structure. NEP89 quenched the two films, and PET-MAD relaxed them, and then, with every mass set to 25 u, melted the middle of the stack at 5000 K, held it at 3200 K for 4.5 ps, cooled it to 1400 K in 9 ps and then to 100 K, and relaxed it. r²SCAN in our DFT code at 500 eV (PAW, Γ point, dipole correction) then relaxed it for up to 12 steps, towards 0.12 eV/Å. Atoms tagged 0 stayed where the potentials put them, and those tagged 2 moved as one body. The undoped stacks' and crystalline oxides' values were calculated beforehand in our DFT code, with the same PAW files. A threshold shift is the vacuum step of a blank, which is the same stack with a layer of HfO₂, less this stack's. The learned potential is poor for open 4f shells, so it melted La in place of Pm, and only the DFT relaxation tells the two apart. There Pm is trivalent, with its 4f electrons held in the core, so their levels are left out of the gap.", "check_against_measurements": "This method missed its check: for six elements, differences between mean shifts were 0.32 V off, where 0.25 was allowed and predicting no change gives 0.44. That supports a large change's direction, and not its size. The other quantities are unchecked. No measured shift was compared for Pm. No measured shift was compared for Sn.", "limits": "There is no silicon channel, gate metal or fixed charge, and the layer was put at the interface by hand. The potentials have no explicit long-range electrostatics. PET-MAD's energies favour large dipoles more than r²SCAN's do, so it probably exaggerates differences between layers. The slab's free faces can set its gap. The melt's height is fixed by an assumed volume for each oxide, which the added thickness mostly repeats.", "note": "This is one small glass. Its step scatters from glass to glass by 0.6 to 1.2 V, depending on the layer, so only the mean of many is a prediction. A state's shares are as our DFT code divides it among the atoms, and another division would give other shares.", "caution": "Some of these results are doubtful; see the notes after them.", "zero_of_the_shifts": "The blank only adds HfO₂ to HfO₂, which should shift nothing, yet its vacuum step lies 0.26 ± 0.05 V from that of the stack with no layer, for an unknown cause. So the zero of these shifts is unsure by about that much, and those from the blank were mostly more negative than the measured ones.", "threshold_shift_of_all_cells_V": {"mean": -0.425, "standard_error": 0.08, "cells": 123, "mean_from_the_stack_with_no_layer": -0.168}, "r2SCAN": {"vacuum_step_hafnia_less_silica_eV": 0.483, "slab_gap_eV": 2.912, "highest_filled_state_shares": {"O": 0.95, "Si": 0.0, "Hf": 0.05, "Sn": 0.0, "Pm": 0.0}, "lowest_empty_state_shares": {"O": 0.58, "Si": 0.05, "Hf": 0.03, "Sn": 0.3, "Pm": 0.04}, "threshold_shift_V": -1.459, "largest_force_left_eV_per_angstrom": 0.668, "dopants": {"Pm": {"effective_coordination_number": 5.29, "oxygen_bond_angstrom": 2.347, "share_of_its_oxygens_on_Si": 0.37, "share_of_its_oxygens_on_Hf": 0.53}, "Sn": {"effective_coordination_number": 4.53, "oxygen_bond_angstrom": 2.012, "share_of_its_oxygens_on_Si": 0.4, "share_of_its_oxygens_on_Hf": 0.4}}, "Si_O_Si_bridges": 44, "oxygens_on_one_Si": 8, "O_O_bonds": 0}, "structure_from_the_learned_potentials": {"cell_angstrom": [10.5, 10.5, 30.0], "elements": "O O O O O O Si O Si Si Si O O O O O Si Si Si O O O O O O Si Si Si O O O Si O O O O Si O O O O Si O O O O Si Si O O Si Si O O Si O O O O O Si Si Si Si O O O Si O O O Si O O Hf O O Hf O Hf O O O Hf O Hf O O O O Hf O Hf Hf Hf Hf O O O O O O Hf O O O Hf O Hf O O O O Hf O O Hf Hf O O O Hf O O Hf O Hf O O O Hf Hf O O O Hf Hf O O O O Hf O O O Sn O Pm O O O O Pm Pm O O Pm O O O Pm Pm O Sn O", "tags": "101110011011010001010010011000100001011110010000100011110011111001010101211122122221221112212111211211222111121122221212211221122111221221112221111111111111111111111", "positions_angstrom": [[8.089, 2.792, 9.965], [5.072, 6.774, 6.725], [5.265, 6.375, 10.252], [8.27, 4.611, 12.018], [2.641, 8.015, 14.714], [7.881, 7.636, 6.388], [1.552, 8.604, 6.731], [7.181, 7.757, 11.102], [4.272, 5.148, 10.026], [4.148, 9.952, 6.563], [7.605, 0.84, 11.851], [3.304, 5.371, 11.375], [2.979, 3.093, 6.633], [3.721, 2.157, 12.406], [3.766, 5.393, 8.455], [9.77, 1.144, 8.82], [4.413, 2.364, 6.864], [8.011, 8.451, 12.288], [8.202, 1.289, 9.224], [4.91, 3.663, 10.409], [1.189, 4.68, 8.214], [5.832, 3.13, 6.556], [1.246, 1.059, 12.067], [2.469, 7.542, 7.595], [9.342, 5.638, 5.667], [1.98, 8.984, 13.592], [2.855, 0.83, 12.034], [9.357, 4.074, 6.114], [6.7, 7.83, 8.58], [0.802, 9.751, 7.594], [0.774, 6.877, 10.178], [0.252, 5.694, 9.075], [4.373, 0.968, 6.016], [9.897, 6.681, 8.075], [2.63, 5.498, 6.132], [9.549, 8.386, 11.681], [3.447, 0.871, 9.017], [6.355, 1.892, 12.034], [0.685, 9.673, 10.083], [7.584, 5.491, 9.641], [1.526, 8.17, 12.226], [7.42, 2.819, 6.836], [1.883, 1.278, 8.834], [5.179, 4.156, 12.908], [0.444, 3.66, 6.026], [4.423, 2.023, 8.452], [1.805, 4.212, 6.758], [0.62, 0.262, 8.834], [0.731, 9.551, 14.419], [3.784, 10.035, 8.156], [9.432, 7.019, 6.535], [6.34, 7.835, 7.002], [4.919, 6.536, 13.542], [9.993, 4.702, 10.095], [6.747, 6.856, 9.869], [3.066, 10.101, 13.085], [8.34, 2.939, 5.428], [7.462, 1.465, 7.769], [7.44, 9.941, 12.616], [3.538, 0.474, 10.587], [5.077, 2.887, 11.872], [0.486, 8.336, 10.951], [3.976, 5.32, 12.931], [3.541, 6.37, 7.18], [8.438, 3.956, 7.512], [7.591, 0.287, 10.284], [2.795, 9.296, 5.858], [8.419, 4.323, 10.446], [5.598, 9.187, 6.438], [9.067, 1.423, 12.23], [0.24, 7.899, 5.991], [0.021, 1.849, 12.874], [7.829, 3.049, 22.554], [0.052, 1.097, 17.061], [2.339, 6.512, 20.425], [10.059, 8.42, 16.821], [7.828, 10.05, 22.555], [3.99, 1.295, 23.051], [1.199, 1.279, 20.6], [1.324, 6.544, 24.146], [7.872, 1.297, 24.511], [10.356, 6.546, 22.752], [10.356, 3.046, 22.754], [7.564, 3.052, 20.379], [2.619, 4.795, 24.522], [1.325, 3.044, 24.147], [1.198, 8.29, 20.719], [4.428, 5.202, 16.289], [8.982, 1.216, 20.865], [7.872, 4.796, 24.509], [6.579, 3.044, 24.141], [3.716, 8.348, 20.969], [9.242, 4.795, 23.039], [2.408, 3.04, 20.393], [9.666, 6.425, 16.382], [7.605, 10.045, 20.455], [0.178, 1.294, 24.567], [1.212, 4.741, 20.585], [3.628, 6.835, 18.901], [5.432, 1.294, 24.572], [9.034, 3.006, 19.006], [4.756, 8.384, 16.531], [1.325, 10.044, 24.147], [0.178, 4.796, 24.568], [2.578, 6.548, 22.565], [9.009, 4.878, 20.844], [10.276, 4.752, 19.16], [10.419, 4.746, 17.071], [5.03, 1.278, 19.302], [10.355, 10.044, 22.756], [3.744, 1.274, 20.922], [1.027, 9.93, 18.828], [5.103, 10.044, 22.759], [6.579, 6.543, 24.14], [2.619, 1.298, 24.524], [5.432, 8.293, 24.572], [4.961, 8.326, 19.368], [9.242, 1.295, 23.039], [8.912, 9.991, 18.876], [2.577, 3.049, 22.564], [7.83, 6.548, 22.554], [7.601, 6.566, 20.355], [6.549, 4.839, 20.392], [2.62, 8.297, 24.521], [3.991, 8.294, 23.05], [8.998, 8.274, 20.841], [10.279, 8.283, 19.202], [5.432, 4.794, 24.572], [7.871, 8.296, 24.509], [6.441, 1.25, 20.753], [2.299, 10.031, 20.494], [10.233, 1.27, 19.152], [0.178, 8.293, 24.569], [5.103, 3.044, 22.759], [8.956, 6.58, 18.736], [6.579, 10.043, 24.141], [9.243, 8.294, 23.039], [7.861, 7.636, 13.63], [3.68, 10.033, 18.926], [6.444, 8.325, 20.79], [5.103, 6.544, 22.758], [3.99, 4.794, 23.051], [2.577, 10.05, 22.565], [3.679, 4.781, 20.826], [9.891, 5.895, 14.488], [4.123, 6.867, 15.404], [8.001, 10.222, 15.529], [0.622, 5.487, 12.655], [3.652, 2.774, 18.813], [6.323, 6.973, 18.69], [2.696, 5.191, 13.87], [7.733, 6.394, 16.129], [7.189, 8.671, 16.887], [2.504, 9.693, 16.862], [10.469, 1.592, 14.474], [6.282, 2.764, 18.759], [5.01, 4.824, 18.578], [0.929, 6.587, 18.866], [0.377, 3.378, 12.668], [1.029, 2.993, 18.744], [7.381, 5.527, 13.964], [1.486, 2.879, 16.38], [2.823, 1.156, 16.248], [9.887, 10.447, 15.6], [6.188, 10.008, 18.788]]}, "structure_after_r2SCAN": {"cell_angstrom": [10.5, 10.5, 30.0], "elements": "O O O O O O Si O Si Si Si O O O O O Si Si Si O O O O O O Si Si Si O O O Si O O O O Si O O O O Si O O O O Si Si O O Si Si O O Si O O O O O Si Si Si Si O O O Si O O O Si O O Hf O O Hf O Hf O O O Hf O Hf O O O O Hf O Hf Hf Hf Hf O O O O O O Hf O O O Hf O Hf O O O O Hf O O Hf Hf O O O Hf O O Hf O Hf O O O Hf Hf O O O Hf Hf O O O O Hf O O O Sn O Pm O O O O Pm Pm O O Pm O O O Pm Pm O Sn O", "tags": "101110011011010001010010011000100001011110010000100011110011111001010101211122122221221112212111211211222111121122221212211221122111221221112221111111111111111111111", "positions_angstrom": [[8.083, 2.784, 9.918], [5.072, 6.774, 6.725], [5.247, 6.422, 10.265], [8.056, 4.539, 11.954], [2.852, 7.968, 14.73], [7.881, 7.636, 6.388], [1.552, 8.604, 6.731], [7.374, 7.616, 11.082], [4.294, 5.158, 10.04], [4.148, 9.952, 6.563], [7.671, 0.796, 11.798], [3.305, 5.315, 11.383], [2.979, 3.093, 6.633], [3.865, 2.1, 12.332], [3.766, 5.393, 8.455], [9.77, 1.144, 8.82], [4.413, 2.364, 6.864], [8.025, 8.436, 12.311], [8.202, 1.289, 9.224], [4.991, 3.695, 10.388], [1.189, 4.68, 8.214], [5.832, 3.13, 6.556], [1.455, 0.923, 11.988], [2.469, 7.542, 7.595], [9.342, 5.638, 5.667], [2.287, 8.866, 13.483], [3.059, 0.733, 12.001], [9.357, 4.074, 6.114], [6.7, 7.83, 8.58], [0.802, 9.751, 7.594], [0.764, 6.856, 10.198], [0.252, 5.694, 9.075], [4.373, 0.968, 6.016], [9.897, 6.681, 8.075], [2.63, 5.498, 6.132], [9.615, 8.452, 11.829], [3.447, 0.871, 9.017], [6.485, 1.914, 11.996], [0.663, 9.634, 10.062], [7.505, 5.439, 9.535], [1.658, 8.095, 12.17], [7.42, 2.819, 6.836], [1.883, 1.278, 8.834], [5.24, 4.15, 12.892], [0.444, 3.66, 6.026], [4.423, 2.023, 8.452], [1.805, 4.212, 6.758], [0.62, 0.262, 8.834], [1.244, 9.807, 14.231], [3.784, 10.035, 8.156], [9.432, 7.019, 6.535], [6.34, 7.835, 7.002], [4.764, 6.58, 13.442], [9.91, 4.752, 10.06], [6.746, 6.827, 9.854], [3.422, 9.925, 12.923], [8.34, 2.939, 5.428], [7.462, 1.465, 7.769], [7.36, 9.904, 12.524], [3.665, 0.409, 10.527], [5.198, 2.894, 11.844], [0.504, 8.336, 11.001], [3.985, 5.242, 12.976], [3.541, 6.37, 7.18], [8.438, 3.956, 7.512], [7.579, 0.255, 10.228], [2.795, 9.296, 5.858], [8.339, 4.317, 10.415], [5.598, 9.187, 6.438], [9.21, 1.234, 12.045], [0.24, 7.899, 5.991], [0.167, 1.818, 12.568], [8.594, 3.156, 21.713], [0.981, 1.144, 16.44], [3.085, 6.639, 19.536], [10.27, 8.48, 16.171], [8.594, 10.157, 21.714], [4.756, 1.402, 22.211], [2.012, 1.382, 19.808], [2.09, 6.651, 23.306], [8.638, 1.404, 23.671], [11.122, 6.653, 21.912], [11.121, 3.153, 21.914], [8.366, 3.156, 19.573], [3.385, 4.902, 23.682], [2.09, 3.151, 23.306], [1.936, 8.373, 19.919], [5.433, 5.333, 15.697], [9.739, 1.371, 20.081], [8.637, 4.904, 23.669], [7.345, 3.151, 23.3], [4.462, 8.368, 20.027], [10.008, 4.902, 22.198], [3.206, 3.171, 19.566], [10.122, 6.443, 15.759], [8.359, 10.162, 19.617], [0.944, 1.402, 23.726], [1.993, 4.889, 19.825], [4.265, 6.97, 17.701], [6.198, 1.401, 23.732], [9.833, 3.1, 18.183], [5.376, 8.706, 15.987], [2.091, 10.151, 23.306], [0.944, 4.903, 23.728], [3.344, 6.655, 21.724], [9.769, 4.922, 20.05], [11.045, 4.85, 18.413], [11.114, 4.851, 16.305], [5.824, 1.412, 18.48], [11.12, 10.151, 21.915], [4.526, 1.38, 20.1], [1.839, 9.947, 18.007], [5.868, 10.152, 21.919], [7.344, 6.651, 23.3], [3.385, 1.405, 23.683], [6.197, 8.401, 23.731], [5.71, 8.489, 18.438], [10.008, 1.402, 22.199], [9.757, 10.224, 18.114], [3.343, 3.156, 21.723], [8.595, 6.656, 21.713], [8.309, 6.686, 19.565], [7.321, 4.938, 19.642], [3.385, 8.404, 23.68], [4.757, 8.401, 22.209], [9.722, 8.402, 20.005], [10.998, 8.385, 18.405], [6.198, 4.902, 23.731], [8.637, 8.403, 23.668], [7.216, 1.359, 19.923], [3.074, 10.123, 19.665], [11.037, 1.431, 18.448], [0.943, 8.4, 23.728], [5.869, 3.152, 21.919], [9.698, 6.605, 18.033], [7.345, 10.15, 23.301], [10.008, 8.402, 22.198], [7.694, 7.724, 13.7], [4.443, 10.26, 18.104], [7.168, 8.476, 19.926], [5.869, 6.651, 21.917], [4.756, 4.901, 22.21], [3.343, 10.158, 21.724], [4.468, 4.99, 19.912], [10.116, 6.078, 13.833], [4.449, 6.987, 15.536], [8.429, 10.485, 15.044], [0.929, 5.337, 12.31], [4.493, 2.936, 18.073], [6.99, 7.038, 17.916], [2.699, 4.818, 13.846], [8.219, 6.182, 15.763], [7.683, 8.593, 15.937], [3.22, 10.262, 16.116], [10.682, 1.805, 14.175], [7.102, 2.904, 17.934], [5.82, 4.848, 17.947], [1.661, 6.691, 18.031], [0.445, 3.278, 12.036], [1.839, 3.16, 17.958], [7.24, 5.496, 13.871], [1.908, 3.074, 15.472], [3.592, 1.687, 15.431], [10.295, 10.541, 15.356], [6.979, 10.1, 17.926]]}, "notes_on_the_results": {"known_limit": "Where our DFT code holds a lanthanide's 4f shell in the core, it uses pslibrary's PAW files with an added f projector. That projector was set by agreement with VASP, so a repeat in VASP isn't wholly independent. "}, "run_times": ["melt and quench of 2 cells with the learned potential PET-MAD, 64 runs (165 atoms): 2,199 to 6,314 s each on 4 vCPUs (AMD EPYC, Intel Xeon).", "r²SCAN relaxation in our DFT code, 126 runs (165 atoms): 157 to 1,215 s each on 16 vCPUs (AMD EPYC, Intel Xeon).", "HSE06 single point in our DFT code, 4 runs (165 atoms): 413 to 1,012 s each on 16 vCPUs (AMD EPYC, Intel Xeon)."]}